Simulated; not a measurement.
{"formula": "Sr2SnO4", "space_group": "I4/mmm", "property": "point defect", "of": {"defect": "Al on Sn's site"}, "method": {"name": "HSE06 supercell at one k-point, with the atoms held where r²SCAN left them after a search in PBEsol, and corrected for its size", "program": "VASP 6.6.1, with our DFT code for the band gap and the permittivities, and pydefect 0.10.1 for the correction", "known_error": "Only two deep acceptors' levels were checked, which were 0.06 and 0.13 eV deeper than measured; it binds localised holes less deeply than our study in r²SCAN, by up to 2 eV in the widest gaps."}, "notes": ["Charges from +1 to −1 were calculated, in a supercell of 63 atoms whose images lie 10.7 Å apart. There, at one mean-value k-point, away from Γ, VASP relaxed seven defect structures with PBEsol, and then, with r²SCAN, the best at each charge that the defect held. A relaxation stops, often at its first step in the second functional, once it is predicted to gain under 4 meV more in the first or 8 meV in the second, and that gain is counted. One that runs out of steps may have up to 50 meV left. The size correction (after Kumagai and Oba) uses a static permittivity of 12 to 28 by axis.", "VASP then ran HSE06 on three of the defect's structures and on the perfect cell, with the atoms held. Those are the states that were stable in r²SCAN or might become so, and the hybrid hasn't tested any other charge. The valence-band top is the perfect cell's highest level, moved by r²SCAN's step from its k-point to the true top, and the gap of 4.5 eV is HSE06's by our DFT code. These values leave out spin–orbit coupling, which hardly changes the ground state's gap.", "Only the nearest neighbours are listed, so longer bonds may be left out.", "The remaining notes are on the crystal's structure and ground state.", "The gap in r²SCAN is typically 20 to 30% too narrow, by our tests."], "caution": "Some of these results are doubtful; see the notes after them.", "values": {"host_band_gap_eV": 4.51, "stable_charges": [0, -1], "further_charges_may_be_stable": true, "transition_levels": [{"charges": "0/-1", "above_valence_band_eV": 1.0, "below_conduction_band_eV": 3.51}]}, "structure": {"cell": {"a": 4.057, "c": 12.622}, "sites": [["Sr", "4e", 0, 0, 0.3537], ["Sn", "2a", 0, 0, 0], ["O", "4c", 0, 0.5, 0], ["O", "4e", 0, 0, 0.1633]], "relaxed_in": "r²SCAN", "starting_structure": "a calculated one from the Materials Project"}, "ground_state": {"method": "r²SCAN", "program": "our DFT code", "energy_above_hull_meV_per_atom": 6, "magnetic_order": "none"}, "notes_on_the_results": {"notes": ["As the Fermi level rises through the gap, the defect's charge goes from 0 to −1. (0/−1) lies 1.00 eV above the valence-band top and 3.51 eV below the conduction-band bottom. No positive state was found to be stable in the gap (but no starting structure put a second hole into the first one's distortion).", "Counting from the valence-band top, the study from r²SCAN's energies, in the same gap, has (0/−1) at 1.39 eV. That study's energy at a charge of 0 isn't plain r²SCAN's, whose self-interaction tends to spread a carrier. The trapped hole's energy is taken from its orbital, as calculated in the same structure without that carrier.", "At a charge of −1, it has 6 O at 1.94 to 1.98 Å, where Sn had 6 O at 2.03 to 2.06 Å. At a charge of 0, with one unpaired electron and 66% of the atoms' spin on one O, it has 6 O at 1.90 to 1.96 Å, where Sn had 6 O at 2.03 to 2.06 Å.", "With self-interaction taken out, the study in r²SCAN traps a hole 1.39 eV from the valence-band top, at a charge of 0. Methods can differ by half an eV or more on such a carrier, even on one structure.", "At a charge of +1, r²SCAN's own state would be stable. It is left out, since this method can't put a further hole's energy on the same footing as the trapped first one's, so the defect may well turn positive.", "HSE06 often makes so wide a gap too narrow, by a few tenths of an eV or, in the widest, by over 2 eV, so levels may lie further from one edge or both than is given, and one just inside the true gap may be missed.", "The remaining notes are on the crystal's structure and ground state.", "The crystal lies 6 meV per atom above another structure of this formula, one from the Materials Project in space group P4_2/ncm."]}, "run_times": {"this_property": ["Our DFT code, r²SCAN single point (7 atoms, 100 k-points): 3 s on 4 vCPUs (AMD EPYC).", "Our DFT code, HSE06 single point with band energies (7 atoms, 75 k-points, bands at 2 k-points): 16 s on 16 vCPUs (AMD EPYC).", "Our DFT code, r²SCAN single point with band energies (7 atoms, 243 k-points, bands at 4 k-points): 4 s on 4 vCPUs (AMD EPYC).", "Our DFT code, r²SCAN DFPT Γ-point phonons, permittivity and Born charges with their ground state (7 atoms, 100 k-points, further k-points of its own for the field's response): 16 s on 4 vCPUs (AMD EPYC).", "pydefect, finite-size charge corrections, 13 runs: 2 to 4 s each on 4 vCPUs (AMD EPYC), summing to 32 s.", "Its runs, timed or not, include those on the perfect crystal, and the semilocal search for the defect's structures."]}}